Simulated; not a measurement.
{"formula": "HfAs2O7", "space_group": "P2_1/c", "property": "point defect", "of": {"defect": "As on Hf's site"}, "method": {"name": "DD-RSH-CAM supercell at one k-point, with the atoms held where r²SCAN left them after a search in PBEsol, and corrected for its size", "program": "VASP 6.6.1, with our DFT code for the band gap and the permittivities, and pydefect 0.10.1 for the correction"}, "notes": ["Charges from +1 to −1 were calculated, in a supercell of 80 atoms whose images lie 10.2 Å apart. There, at one mean-value k-point, away from Γ, VASP relaxed eleven defect structures with PBEsol, and then, with r²SCAN, the best at each charge that the defect held. A relaxation stops, often at its first step in the second functional, once it is predicted to gain under 4 meV more in the first or 8 meV in the second, and that gain is counted. One that runs out of steps may have up to 50 meV left. The size correction (after Kumagai and Oba) uses a static permittivity of 8.0 to 8.5 by axis.", "VASP then ran DD-RSH-CAM on three of the defect's structures and on the perfect cell, with the atoms held. Those are the states that were stable in r²SCAN or might become so, and the hybrid hasn't tested any other charge. The valence-band top is the perfect cell's highest level, moved by r²SCAN's step from its k-point to the true top, and the gap of 8.9 eV is DD-RSH-CAM's by our DFT code. These values leave out spin–orbit coupling, which hardly changes the ground state's gap. DD-RSH-CAM's share of exact exchange falls from 100% at short range to 34% at long range, which is the inverse of the crystal's electronic permittivity, and is half way between at 0.4 Å. Where a band edge is made of d levels whose shell isn't full, DD-RSH-CAM's gap can be far too wide: by 1 to 3 eV in the monoxides from MnO to NiO (Liu et al., 2020, J. Phys.: Condens. Matter 32, 015502). In our tests it is 0.7 eV too wide in TiO₂, whose shell is empty, and in LiCoO₂, whose cobalt has no moment, it is 6.5 eV where HSE06 gives 4.2.", "Only the nearest neighbours are listed, so longer bonds may be left out.", "The remaining notes are on the crystal's structure and ground state.", "The gap in r²SCAN is typically 20 to 30% too narrow, by our tests."], "caution": "Some of these results are doubtful; see the notes after them.", "structure": {"cell": {"a": 5.423, "b": 13.27, "c": 10.186, "beta": 121.48}, "sites": [["Hf", "4e", 0.1314, 0.1531, 0.345], ["As", "4e", 0.2828, 0.6865, 0.5653], ["As", "4e", 0.3901, 0.0204, 0.69], ["O", "4e", 0.0191, 0.6768, 0.3828], ["O", "4e", 0.1395, 0.5282, 0.2186], ["O", "4e", 0.1822, 0.7457, 0.1666], ["O", "4e", 0.2676, 0.1197, 0.5729], ["O", "4e", 0.3294, 0.5623, 0.6314], ["O", "4e", 0.4036, 0.2233, 0.9112], ["O", "4e", 0.4621, 0.0665, 0.3649]], "relaxed_in": "r²SCAN", "starting_structure": "a guess, made by putting other elements into another crystal's structure, and relaxing or resizing it with learned potentials"}, "values": {"host_band_gap_eV": 8.87, "stable_charges": [1, -1], "transition_levels": [{"charges": "+1/-1", "above_valence_band_eV": 5.35, "below_conduction_band_eV": 3.52}]}, "ground_state": {"method": "r²SCAN", "program": "our DFT code", "energy_above_hull_meV_per_atom": 0, "magnetic_order": "none"}, "notes_on_the_results": {"notes": ["As the Fermi level rises through the gap, the defect's charge goes from +1 to −1. (+1/−1) lies 5.35 eV above the valence-band top and 3.52 eV below the conduction-band bottom. It takes more than one electron at once (negative U), and there the charge 0 lies 0.35 eV higher.", "Counting from the valence-band top, the study from r²SCAN's energies, in HSE06's gap of 6.2 eV, has (+1/−1) at 3.30 eV. That puts (+1/−1) 2.95 eV below HSE06's conduction-band bottom.", "At a charge of +1, it has 6 O at 1.85 Å, where Hf had 6 O at 2.04 to 2.08 Å. At a charge of −1, it has 6 O at 2.05 to 2.13 Å, where Hf had 6 O at 2.04 to 2.08 Å.", "At a charge of +1, DD-RSH-CAM leaves a force of 1.1 eV/Å, net of any in the perfect cell, on an atom, so that state might gain up to some tenths of an eV by relaxing."], "on_the_method": {"known_error": "This sort of defect wasn't checked systematically, but donors' levels deeper than 0.1 eV were 0.4 eV from measured ones on average, and anion vacancies' 0.2 eV."}}, "run_times": {"this_property": ["Our DFT code, r²SCAN DFPT permittivity and Born charges with their ground state (40 atoms, 24 k-points, further k-points of its own for the field's response): 27 s on 16 vCPUs (AMD EPYC).", "Our DFT code, RPA@r²SCAN dielectric matrix at one q-point with its ground state (40 atoms, 2 k-points, 2,608 empty bands, 100 eV screening cutoff): 93 s on 16 vCPUs (AMD EPYC).", "Our DFT code, DD-RSH-CAM single point (40 atoms, 12 k-points): 3.4 min on 32 vCPUs (Intel Xeon).", "Our DFT code, r²SCAN single point (40 atoms, 24 k-points): 13 s on 16 vCPUs (AMD EPYC).", "Our DFT code, HSE06 single point (40 atoms, 12 k-points): 2.5 min on 32 vCPUs (AMD EPYC).", "Our DFT code, r²SCAN single point with band energies (40 atoms, 40 k-points, bands at 4 k-points): 18 s on 16 vCPUs (AMD EPYC).", "Our DFT code, r²SCAN DFPT Γ-point phonons, permittivity and Born charges with their ground state (40 atoms, 24 k-points, further k-points of its own for the field's response): 3.9 min on 16 vCPUs (AMD EPYC).", "pydefect, finite-size charge corrections, 12 runs: 2 to 3 s each on 4 vCPUs (AMD EPYC), summing to 25 s.", "Its runs, timed or not, include those on the perfect crystal, and the semilocal search for the defect's structures."]}}